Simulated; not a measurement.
{"formula": "CaV3Sb4", "space_group": "Fmmm", "property": "electric field gradients and quadrupole couplings", "method": {"name": "r²SCAN", "program": "dft", "known_error": "In our tests on 74 crystals, none a known magnet or with a U, 83 quadrupole couplings lay typically 10% from the measured ones, but small ones can be far off, and in four salts with nearly degenerate d orbitals Fe's Mössbauer splittings were mostly 1.6 to 3 times too large."}, "notes": ["The gradients are for atoms at rest. Vzz is the tensor's principal value of largest size. A coupling is the size of eQVzz/h, for the isotope's tabulated quadrupole moment Q (Stone, IAEA, INDC(NDS)-0833, 2021). A site's number counts its element's sites in the structure's order.", "Spin–orbit coupling is left out, which can move the gradients at and beside Sb. In our tests it moved some heavy elements' by next to nothing, and Bi's in Bi₂Se₃ by over half.", "The gradients are those of the magnetic state, whose order, uneven filling of the orbitals or slight distortion can give a site a gradient or an asymmetry that the structure's symmetry forbids. Where it makes a site's atoms differ, the largest is given. An NQR line leaves out the hyperfine field of that order, which would split it.", "The remaining notes are on the crystal's structure and ground state.", "r²SCAN can give a metal moments that are too large, or that the real one lacks, and can choose the wrong order.", "r²SCAN's large moments on V made several metals' volumes over 5% too large in our tests."], "caution": "Some of these results are doubtful; see the notes after them.", "structure": {"cell": {"a": 5.673, "b": 10.084, "c": 24.122}, "sites": [["Ca", "8i", 0, 0, 0.1954], ["V", "8i", 0, 0, 0.4127], ["V", "16j", 0.25, 0.25, 0.0928], ["Sb", "8h", 0, 0.328, 0], ["Sb", "8i", 0, 0, 0.0645], ["Sb", "16m", 0, 0.156, 0.3179]], "relaxed_in": "r²SCAN", "starting_structure": "a calculated one from the Open Quantum Materials Database"}, "values": {"sites": {"Ca": {"Vzz_1e21_V_per_m2": -0.62, "asymmetry": 0.31, "isotope": "43Ca", "quadrupole_coupling_size_MHz": 0.612, "highest_NQR_line_MHz": 0.13}, "V1": {"Vzz_1e21_V_per_m2": -3.76, "asymmetry": 0.86, "isotope": "51V", "quadrupole_coupling_size_MHz": 4.73, "highest_NQR_line_MHz": 0.933}, "V2": {"Vzz_1e21_V_per_m2": -4.23, "asymmetry": 0.47, "isotope": "51V", "quadrupole_coupling_size_MHz": 5.32, "highest_NQR_line_MHz": 1.11}, "Sb1": {"Vzz_1e21_V_per_m2": -18.6, "asymmetry": 0.78, "Vzz_axis": "along c", "isotope": "121Sb", "quadrupole_coupling_size_MHz": 245, "highest_NQR_line_MHz": 67.1}, "Sb2": {"Vzz_1e21_V_per_m2": 10.2, "asymmetry": 0.82, "Vzz_axis": "along c (along its bonds to Ca and Sb)", "isotope": "121Sb", "quadrupole_coupling_size_MHz": 134, "highest_NQR_line_MHz": 36.5}, "Sb3": {"Vzz_1e21_V_per_m2": 20.1, "asymmetry": 0.99, "isotope": "121Sb", "quadrupole_coupling_size_MHz": 264, "highest_NQR_line_MHz": 70.0}}}, "ground_state": {"method": "r²SCAN", "program": "dft", "energy_above_hull_meV_per_atom": 56, "magnetic_order": "antiferromagnetic"}, "notes_on_the_results": {"notes": ["By Löwdin's projections, Sb1's p orbital along the axis of Vzz holds 1.32 electrons, and the two across it 1.15 each on average; Sb2's p orbital along the axis of Vzz holds 1.14 electrons, and the two across it 1.26 each on average; Sb3's p orbital along the axis of Vzz holds 1.10 electrons, and the two across it 1.30 each on average. These counts move charge from anions to cations, so they compare only between sites with like neighbours, and to about 0.03 electron. In our tests an imbalance of under 0.2 electron followed the gradient poorly.", "At Ca, V1 and V2, a coarser mesh of k-points may change the gradient by up to a quarter, or by 0.04 × 10²¹ V/m² where it is small.", "Where the asymmetry is near 1, Vzz's sign and axis say little.", "The remaining notes are on the crystal's structure and ground state.", "In its magnetic order, a distortion shifts atoms by up to 0.09 Å, which is averaged out in the structure that is given."]}, "run_times": {"this_property": ["r²SCAN single point with electric field gradients, 2 runs (32 atoms, spin-polarised): 3.5 min (80 k-points) and 4.5 min (162 k-points) on 16 vCPUs (AMD EPYC).", "r²SCAN single point (32 atoms, 160 k-points, spin-polarised): 6.0 min on 16 vCPUs (AMD EPYC).", "Together these used 3.7 vCPU-hours."]}}